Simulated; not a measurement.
{"formula": "LiMnPO4", "space_group": "Cmcm", "property": "band gap", "method": {"name": "HSE06, without phonons or spin–orbit coupling", "program": "dft", "known_error": "We have no test on such salts of divalent manganese, and in our tests on ten ionic halides without moments, to which it gave 4 to 6 eV, HSE06 was 1.1 to 2.6 eV narrower than the measured band gap."}, "notes": ["HSE06's band edges were sought on its k-mesh, at points where the ground state's bands lie at or near their edges, and where its own levels pointed to a narrower gap. So a place that symmetry doesn't fix is usually taken from those bands, and is only rough.", "Excitations within a partly filled d shell can absorb light far below this gap.", "Coordinates of k are in the reciprocal axes of the conventional cell.", "The remaining notes are on the crystal's structure and ground state.", "r²SCAN+U can choose the wrong magnetic order, or give one to a crystal that really has none."], "values": {"band_gap_eV": 5.41, "gap_type": "indirect", "valence_top_at": "near k = (0.69, 0, 0.49)", "conduction_bottom_at": "Γ", "least_direct_gap_eV": 5.54, "least_direct_gap_at": "Γ", "sizes_of_the_largest_moments_within_atomic_spheres_μB": {"Mn": 4.26}}, "measured": ["Measured on LiMnPO4 (Pnma): ordered moment 4.29 μB (for Mn).", "Measured on LiMnPO4 (olivine, Pnma): ordered moment 5.2 μB (for Mn, neutron diffraction)."], "structure": {"cell": {"a": 5.59, "b": 8.386, "c": 6.227}, "sites": [["Li", "4c", 0, 0.3354, 0.25], ["Mn", "4a", 0, 0, 0], ["P", "4c", 0, 0.6459, 0.25], ["O", "8f", 0, 0.2521, 0.5473], ["O", "8g", 0.2214, 0.5316, 0.25]], "relaxed_in": "r²SCAN+U (U = 1.7 eV on Mn)", "starting_structure": "a calculated one from the Materials Cloud three-dimensional crystals database, as copied in the data set Massive Atomic Diversity"}, "ground_state": {"method": "r²SCAN+U", "program": "dft", "energy_above_hull_meV_per_atom": 17, "band_gap_eV": 4.36, "magnetic_order": "antiferromagnetic"}, "notes_on_the_results": {"notes": ["The remaining notes are on the crystal's structure and ground state.", "The crystal lies 17 meV per atom above another structure of this formula, a measured one (COD 9011037) in space group Pnma."]}, "run_times": {"this_property": ["HSE06 single point with band energies (14 atoms, 45 k-points, bands at 6 k-points, spin-polarised): 24 s on 16 vCPUs (AMD EPYC)."]}}